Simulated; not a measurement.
{"formula": "Ba2NdSbO6", "space_group": "Fm-3m", "property": "phonon spectrum", "method": {"name": "harmonic phonons by finite displacements in r²SCAN", "program": "Our DFT code for the forces and phonopy 4.13 for the interpolation, with our own scripts for the force constants and sums", "known_error": "In our tests of r²SCAN, 11 of 136 crystals with a measured structure had an imaginary mode, and in 7 crystals whose lowest mode was at 20i to 73i cm⁻¹, VASP's lay within 9 cm⁻¹ of it."}, "notes": ["The force constants are from frozen waves at 8 distinct wavevectors, on a superlattice that is at least 24 Å across.", "The LO–TO splitting is from Born charges and ε∞ found by perturbation theory in our DFT code with r²SCAN.", "The zone's boundary is listed only where a wave doubles the cell.", "The dispersion's lines are in the reciprocal axes of the conventional cell, and run from Γ up to the wave that doubles the primitive cell. At ζ = 0 the longitudinal modes have their shift for that direction.", "A negative frequency is an imaginary one.", "Our tests of these vibrations against measurement had no crystal with a partly filled 4f shell in the core.", "The values leave out spin–orbit coupling.", "The remaining notes are on the crystal's structure and ground state.", "Nd is calculated as trivalent, with its 4f electrons held in the core, so their moment and levels are left out. Its PAW file is pslibrary's, regenerated with an added f projector that was set by agreement with VASP.", "The gap in r²SCAN is usually too narrow, but the 4f levels that are left out, above all Pr's and Tb's, can really lie inside a wide gap, and make the real one narrower still.", "The ground state's values with spin–orbit coupling are our DFT code's without it, plus the changes that VASP finds in r²SCAN, since our DFT code can't add it with our PAW files that hold 4f electrons in the core."], "caution": "Some of these results are doubtful; see the notes after them.", "structure": {"cell": {"a": 8.6}, "sites": [["Ba", "8c", 0.25, 0.25, 0.25], ["Nd", "4a", 0, 0, 0], ["Sb", "4b", 0.5, 0.5, 0.5], ["O", "24e", 0.2688, 0, 0]], "relaxed_in": "r²SCAN", "starting_structure": "a calculated one from the Materials Project"}, "values": {"has_imaginary_modes": true, "most_imaginary_frequency_cm-1": -96, "most_imaginary_at": "Γ", "highest_frequency_cm-1": 764, "optical_frequencies_at_gamma_cm-1": [-96, -96, -96, 84, 84, 84, 85, 85, 85, 188, 188, 188, 212, 212, 212, 320, 320, 320, 360, 360, 360, 590, 590, 619, 619, 619, 764], "frequencies_at_zone_boundary_cm-1": {"X": [-61, 59, 59, 65, 65, 67, 104, 104, 124, 128, 161, 161, 181, 181, 189, 236, 236, 242, 322, 322, 345, 345, 397, 421, 592, 614, 617, 617, 712, 748], "L": [49, 64, 64, 74, 74, 79, 85, 85, 85, 133, 133, 176, 176, 179, 189, 191, 254, 254, 329, 329, 340, 340, 389, 411, 556, 556, 640, 640, 738, 754]}, "dispersion_cm-1": {"(ζ, 0, 0)": {"ζ = 0": [-96, -96, -96, 0, 0, 0, 84, 84, 85, 85, 85, 122, 188, 188, 212, 212, 212, 244, 320, 320, 360, 360, 360, 407, 590, 590, 619, 619, 717, 764], "ζ = 1/2": [-80, 39, 39, 75, 75, 76, 76, 77, 97, 97, 98, 155, 190, 190, 197, 225, 225, 228, 322, 322, 353, 353, 379, 411, 591, 593, 618, 618, 719, 758], "ζ = 1": [-61, 59, 59, 65, 65, 67, 104, 104, 124, 128, 161, 161, 181, 181, 189, 236, 236, 242, 322, 322, 345, 345, 397, 421, 592, 614, 617, 617, 712, 748]}, "(ζ, ζ, 0)": {"ζ = 0": [-96, -96, -96, 0, 0, 0, 84, 84, 85, 85, 85, 122, 188, 188, 212, 212, 212, 244, 320, 320, 360, 360, 360, 407, 590, 590, 619, 619, 717, 764], "ζ = 1/2": [54, 63, 63, 70, 76, 77, 80, 93, 95, 110, 133, 161, 170, 192, 193, 216, 235, 256, 323, 326, 343, 344, 394, 409, 556, 594, 617, 640, 733, 752], "ζ = 1": [-61, 59, 59, 65, 65, 67, 104, 104, 124, 128, 161, 161, 181, 181, 189, 236, 236, 242, 322, 322, 345, 345, 397, 421, 592, 614, 617, 617, 712, 748]}, "(ζ, ζ, ζ)": {"ζ = 0": [-96, -96, -96, 0, 0, 0, 84, 84, 85, 85, 85, 122, 188, 188, 212, 212, 212, 244, 320, 320, 360, 360, 360, 407, 590, 590, 619, 619, 717, 764], "ζ = 1/4": [-63, -29, -29, 50, 50, 74, 81, 81, 88, 104, 104, 125, 186, 186, 203, 229, 233, 233, 321, 321, 353, 353, 374, 411, 570, 570, 633, 633, 725, 761], "ζ = 1/2": [49, 64, 64, 74, 74, 79, 85, 85, 85, 133, 133, 176, 176, 179, 189, 191, 254, 254, 329, 329, 340, 340, 389, 411, 556, 556, 640, 640, 738, 754]}}, "density_of_states": {"bin_width_cm-1": 40, "percent_of_modes": [1, 17, 11, 8, 10, 6, 5, 0, 13, 3, 4, 0, 0, 1, 5, 7, 0, 0, 6, 0], "percent_imaginary": 2.1}, "mean_frequency_cm-1": null, "zero_point_energy_meV_per_atom": null, "vibrational_entropy_J_per_K_mol_atoms": null, "isochoric_heat_capacity_J_per_K_mol_atoms": null}, "ground_state": {"method": "r²SCAN", "program": "our DFT code", "energy_above_hull_meV_per_atom": 5, "magnetic_order_without_4f_moments": "none"}, "notes_on_the_results": {"notes": ["There are imaginary modes at 4 of the 8 wavevectors that were calculated. The lowest calculated mode is 96i cm⁻¹ at Γ. It has 100% of its kinetic energy on O. O moves furthest. So the crystal would distort at 0 K, unless zero-point motion prevents it. Heat can make such a structure stable, which harmonic phonons can't show.", "The optical frequencies at Γ are without the shift of the longitudinal modes, which takes none above the highest.", "The sums over the modes don't count as values, since they need every mode to be real. With every imaginary mode, which is 2.1% of all, taken as a real one of the same size, the sums over the zone give a mean frequency of 279 cm⁻¹, a zero-point energy of 51.9 meV per atom, and at 298 K an entropy of 28.3 and a heat capacity of 20.6 J/(K·mol of atoms). The lowest gap in the spectrum runs from 259 to 319 cm⁻¹.", "The remaining notes are on the crystal's structure and ground state.", "The crystal lies 5 meV per atom above another structure of this formula, one from the Materials Project in space group R-3."]}, "run_times": {"this_property": ["Our DFT code, r²SCAN single point, 13 runs: from 11 s (10 atoms, 4×4×4 k-mesh) to 53 s (20 atoms, 32 k-points) on 4 vCPUs (Intel Xeon), summing to 6.9 min.", "Our DFT code, r²SCAN single point, 25 runs (40 atoms, 16 k-points): 21 to 72 s each on 16 vCPUs (Intel Xeon), summing to 14 min.", "Our DFT code, r²SCAN DFPT permittivity and Born charges with their ground state (10 atoms, 4×4×4 k-mesh, 4×4×4 k-mesh for the field's response in a reduced basis, 8×8×8 k-mesh for the sum of the electric susceptibility): 2.3 min on 4 vCPUs (Intel Xeon).", "phonopy, phonon spectrum and thermal properties from given force constants (10 atoms): 3 s on 4 vCPUs (Intel Xeon).", "phonopy, phonon density of states from given force constants (10 atoms): 3 s on 4 vCPUs (Intel Xeon).", "phonopy, phonon dispersion from given force constants (10 atoms): 2 s on 4 vCPUs (Intel Xeon).", "Together these used 4.4 vCPU-hours."]}}